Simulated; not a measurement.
{"formula": "Sc6SbS4", "space_group": "Cmcm", "property": "barrier to an atom's migration", "of": {"atom": "S", "mechanism": "vacancy", "path": "the easiest"}, "method": {"name": "r²SCAN in a supercell, on paths from nudged elastic bands in the learned potential PET-MAD", "program": "The DFT code, with UPET 0.3.1 and ASE 3.30 for the paths", "known_error": ""}, "notes": ["The barrier is the least energy, above the lowest form of one isolated vacancy, at which the hops that were found join into an endless path. The energy to make the vacancy, its binding to other defects, and zero-point motion are left out.", "The supercell has 66 atoms and repeats every 8.3 Å, with the crystal's lattice held. The vacancy is neutral, since the crystal is a metal.", "The potential's own figures and the size corrections come from structures that the learned potential PET-MAD relaxed and DFT didn't. The potential was trained on r²SCAN.", "Each energy has its own size correction, for the strain between the defect and its periodic copies, which the potential finds in a cell of 264 atoms.", "The limiting hop is that of DFT's path, and needn't be the one that sets the potential's own barrier.", "An element's sites are numbered in the order in which the structure lists them.", "The search follows a limited number of forms and hops, and can miss a lower path.", "Fixed settings of the search for hops, unless a run says otherwise: BFGS relaxes the defect's forms to 0.015 eV/Å or for 150 steps, whichever comes first. Each hop is first relaxed halfway along, in up to 5 of the roomiest ways past the atoms in between. Only hops that may bear on a barrier, and a few more, get a band, by one of those ways. Another way gets one only if its middle lies below that band's top, so a lower way can be missed. A band starts with 5 to 9 images between its ends, and has springs of 1 eV/Å² and the improved tangent. FIRE moves it to 0.3 eV/Å or for 25 steps, and then, with its top image climbing and looser limits for the others, to 0.04 eV/Å or for 80 steps. A band that passes a resting place is split there. A top image that hasn't settled is then moved on its own, by BFGS. A hop is given up if its ends relax to other places, if over 0.12 eV/Å is left on its top image, or if an atom jumps over 2.2 Å between images. In a larger cell BFGS relaxes each form and saddle to 0.01 eV/Å or for 110 steps, with a saddle kept from moving along its unstable mode, or along its band if none is found. It counts as lost there if its fastest atom's distance to one of its 4 nearest neighbours changes by over 0.3 Å. Any band still running 120 minutes into the search is stopped, and so is any relaxation at 180 minutes.", "Fixed settings of the denser bands in PET-MAD: up to 12 hops that still have no saddle, and may decide the easiest path or the barrier that was asked for, get such bands from two starts, and keep the lower. Those have 7 to 35 images between their ends, whatever number the run has set, and springs of 5 eV/Å². FIRE moves them whole for up to 250 steps, and only then do their top images climb, by BFGS. They are given up 220 minutes into the search, and in this potential the search's other two limits on time are 180 minutes longer than usual.", "Fixed settings of DFT's correction of a hop: it takes up to 10 quasi-Newton steps, which start from the potential's force constants and move no atom over 0.2 Å. They end once the next is predicted to change the energy by under 0.02 eV, or 0.06 after the last that is allowed, and that change is added. A saddle whose first forces reach 0.15 eV/Å (rms) is also tested by a step off it, if any step is left.", "The values leave out spin–orbit coupling."], "values": {"barrier_eV": 2.43, "path_crosses_the_crystal": "along a", "hops_calculated_in_DFT": [{"between": "S2 and S2", "length_Å": 3.77, "direction": "along a", "saddle_above_the_lowest_form_eV": 2.43}, {"between": "S2 and S2", "length_Å": 3.63, "saddle_above_the_lowest_form_eV": 2.56}, {"between": "S1 and S1", "length_Å": 3.77, "direction": "along a", "saddle_above_the_lowest_form_eV": 2.6}, {"between": "S2 and S1", "length_Å": 3.63, "saddle_above_the_lowest_form_eV": 2.85}], "energy_above_the_lowest_form_eV": {"S2": 0.0, "S1": 0.13}, "neighbours_of_the_moving_atom": {"at_the_limiting_saddle": "4 Sc at 2.31 to 2.59 Å and 3 S at 3.05 to 3.42 Å", "nearest_other_atom_there": "Sc at 3.59 Å", "nearest_Sc_there_had_they_not_moved": "1.83 to 2.86 Å", "nearest_Sc_when_it_is_on_its_lattice_site": "6 at 2.52 to 2.64 Å"}, "size_correction_in_the_barrier_eV": 0.1, "by_the_learned_potential_alone": {"barrier_eV": 2.42, "energies_along_the_limiting_hop_without_size_correction_eV": [0.0, 0.48, 1.63, 2.28, 2.41, 2.25, 1.56, 0.47, 0.0], "limiting_hop_bows_by_Å": 0.4}}, "structure": {"cell": {"a": 3.77, "b": 12.114, "c": 18.675}, "sites": [["Sc", "4a", 0, 0, 0], ["Sc", "4c", 0, 0.1518, 0.25], ["Sc", "8f", 0, 0.2738, 0.5848], ["Sc", "8f", 0, 0.4595, 0.1596], ["Sb", "4c", 0, 0.8327, 0.25], ["S", "8f", 0, 0.0916, 0.1227], ["S", "8f", 0, 0.3615, 0.0409]], "relaxed_in": "r²SCAN", "starting_structure": "a calculated one from the Alexandria database"}, "ground_state": {"method": "r²SCAN", "program": "dft", "energy_above_hull_meV_per_atom": 20, "magnetic_order": "none"}, "notes_on_the_results": {"notes": ["As the potential relaxes it, without DFT, the vacancy is lowest at S2. It is 0.08 eV higher at S1.", "On the potential's vacancy and saddle, r²SCAN found forces of 0.13 eV/Å (rms). Relaxing them in r²SCAN moved atoms by up to 0.20 Å. That took 1 step for the vacancy and 1 step for the saddle.", "Of 11 candidate hops, the potential has a finished band for 8. The search dropped 1 of the 11 beforehand, for lying over about 5 eV halfway or for sliding to another resting place. With no correction for the cell's size, it has the limiting hop's top at 2.41 eV. The lowest hops that this calculation left to the potential are one from S2 to S1, of 3.61 Å in the bc plane, with its top at 2.08 eV; one from S2 to S2, of 3.69 Å in the bc plane, at 2.30 eV; one from S2 to S1, of 3.70 Å, at 2.84 eV. Those with no finished band include one from S2 to S2, of 5.27 Å, whose roughly relaxed middle lies at 4.61 eV.", "By the potential alone, on structures that it relaxed and with its size corrections, joining hops into one network in the ab plane takes no more than its own easiest path.", "Joining hops into one network in all three directions takes 3.30 eV without a size correction, by a calculation that rests partly on structures which only the potential relaxed.", "In the supercell the potential has 2.52 eV for the saddle that limits its own easiest path, and on the same structures, with no atom moved, a second potential, PET-OMat, has 2.44 eV."]}, "run_times": {"this_property": ["The learned potential PET-MAD, relaxations and nudged elastic bands for a vacancy's hops, then single points of the smaller cell in PET-OMat (65 atoms, at least 8 paths, minima and saddles relaxed again with 263 atoms): 16 min on 16 vCPUs (AMD EPYC).", "The learned potential PET-MAD, finite-difference Hessian to precondition DFT's steps, 6 runs (65 atoms): 35 to 54 s each on 4 vCPUs, summing to 4.2 min.", "r²SCAN single point, 18 runs (65 atoms, 48 k-points): 65 s to 2.4 min each on 16 vCPUs (AMD EPYC), summing to 30 min.", "Together these used 13 vCPU-hours."]}}